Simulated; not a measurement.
{"formula": "YAuSnS3", "space_group": "Pnma", "property": "lattice thermal conductivity", "of": {"temperature_K": 300}, "method": {"name": "the phonons' Boltzmann equation with three-phonon, four-phonon and isotope scattering, and wave-like tunnelling between branches, on forces from r²SCAN", "program": "The DFT code, phono3py 4.13 and FourPhonon 1.3, with our own scripts for the force constants", "known_error": "In our test of r²SCAN near 300 K on 44 crystals that are bonded in three dimensions, it lay typically 13% above single crystals' measured values and 50% above polycrystals', and one in ten was off by a factor of 2."}, "notes": ["The crystal is taken as perfectly ordered, and any mixing of its elements on one kind of site, as in a solid solution, would usually lower the conductivity, and greatly if their masses differ widely.", "The conductivity is a mean over directions, for the perfect lattice as it is at 0 K, whether or not that survives to this temperature.", "The force constants were fitted to the forces in 58 randomly displaced supercells, with Born charges found by perturbation theory with r²SCAN.", "The strongest bonds set the cubic forces' share, which says little of a loosely held atom.", "The carriers' medians are weighted by the heat that each mode carries, and that of the free path needn't be the product of the other two. These medians follow whichever modes still carry the heat, so more scattering can raise them.", "Branches are counted from the lowest at each wavevector.", "The phonons' mesh has 225 wavevectors, and a listed mode's share of the heat is that of all its equivalent wavevectors together. The modes nearest Γ also stand for the longer waves that the mesh misses, so their shares, and those of the lowest frequencies, depend on the mesh. The four-phonon rates are sampled at random, so the lifetime and share of a mode that is scattered mostly that way can be far off.", "Tunnelling between branches is in the conductivity, and is left out of the shares of the heat and of the medians.", "Wavevectors q are in the reciprocal axes of the conventional cell.", "The values leave out spin–orbit coupling."], "caution": "Some of these results are doubtful; see the notes after them.", "values": {"conductivity_W_per_m_K": 1.2, "conductivity_by_axis_W_per_m_K": {"a": 0.94, "b": 1.8, "c": 1.0}, "isotopically_pure_conductivity_W_per_m_K": 1.2, "conductivity_in_100_nm_grains_W_per_m_K": 0.93, "conductivity_by_axis_within_one_100_nm_grain_W_per_m_K": {"a": 0.68, "b": 1.4, "c": 0.71}, "frequency_below_which_heat_is_carried_in_100_nm_grains_cm-1": {"50%": 37, "90%": 146}, "percent_of_heat_by_the_lowest_three_branches_in_100_nm_grains": 45, "lattice_thermal_diffusivity_mm2_per_s": 0.77, "isochoric_heat_capacity_MJ_per_m3_K": 1.6, "heat_carriers": {"median_free_path_nm": 22, "median_speed_km_per_s": 1.6, "median_lifetime_ps": 13, "percent_of_heat_capacity_that_carries_half_the_heat": 0.73}, "frequency_below_which_heat_is_carried_cm-1": {"50%": 30, "90%": 111}, "percent_of_heat_by_frequency_cm-1": {"0 to 20": 29, "20 to 40": 37, "40 to 60": 5, "60 to 80": 12, "80 to 100": 5, "100 to 120": 3, "120 to 140": 1, "140 to 160": 1, "160 to 180": 0, "180 to 200": 2, "over 200": 4}, "percent_of_heat_by_branch": {"1": 27, "2": 21, "3": 9, "4": 3, "5": 6, "6": 0, "7 to 72": 33}, "modes_that_carry_the_most_heat": [{"branch": 3, "at": "q = (0, 1/15, 0)", "equivalent_wavevectors": 2, "frequency_cm-1": 19, "speed_km_per_s": 2.9, "lifetime_ps": 64, "percent_of_heat": 4.4}, {"branch": 2, "at": "q = (0, 1/15, 1/3)", "equivalent_wavevectors": 4, "frequency_cm-1": 20, "speed_km_per_s": 1.9, "lifetime_ps": 56, "percent_of_heat": 4.0}, {"branch": 1, "at": "q = (0, 0, 1/3)", "equivalent_wavevectors": 2, "frequency_cm-1": 14, "speed_km_per_s": 1.8, "lifetime_ps": 74, "percent_of_heat": 3.3}, {"branch": 1, "at": "q = (1/5, 1/15, 1/3)", "equivalent_wavevectors": 8, "frequency_cm-1": 20, "speed_km_per_s": 1.6, "lifetime_ps": 34, "percent_of_heat": 3.1}, {"branch": 1, "at": "q = (1/5, 1/15, 0)", "equivalent_wavevectors": 4, "frequency_cm-1": 15, "speed_km_per_s": 1.6, "lifetime_ps": 63, "percent_of_heat": 3.0}, {"branch": 1, "at": "q = (0, 1/15, 0)", "equivalent_wavevectors": 2, "frequency_cm-1": 10, "speed_km_per_s": 1.8, "lifetime_ps": 100, "percent_of_heat": 2.8}, {"branch": 2, "at": "q = (0, 0, 1/3)", "equivalent_wavevectors": 2, "frequency_cm-1": 14, "speed_km_per_s": 1.8, "lifetime_ps": 57, "percent_of_heat": 2.6}, {"branch": 2, "at": "q = (1/5, 1/15, 0)", "equivalent_wavevectors": 4, "frequency_cm-1": 16, "speed_km_per_s": 1.8, "lifetime_ps": 47, "percent_of_heat": 2.5}], "heat_capacity_weighted_anharmonic_linewidth_percent_of_frequency": 2.6, "cubic_forces_at_classical_thermal_displacements_percent_of_harmonic": 20, "four_phonon_percent_of_heat_carrying_phonons_scattering": 17, "tunnelling_percent_of_conductivity": 11}, "structure": {"cell": {"a": 9.997, "b": 4.004, "c": 14.444}, "sites": [["Y", "4c", 0.1718, 0.25, 0.0367], ["Au", "4c", 0.1976, 0.25, 0.3521], ["Sn", "4c", 0.0167, 0.25, 0.7068], ["S", "4c", 0.1522, 0.25, 0.5086], ["S", "4c", 0.3033, 0.25, 0.2096], ["S", "4c", 0.4935, 0.25, 0.6088]], "relaxed_in": "r²SCAN", "starting_structure": "a calculated one from the Open Quantum Materials Database"}, "ground_state": {"method": "r²SCAN", "program": "dft", "energy_above_hull_meV_per_atom": 26, "magnetic_order": "none"}, "notes_on_the_results": {"notes": ["The conductivity would be 24% higher without four-phonon scattering, and unchanged in the relaxation-time approximation.", "Our own correction for the longest sound waves, which phono3py's mesh samples poorly, gives 14% of the conductivity.", "The grains' walls are taken to scatter every phonon. The conductivity in grains includes 0.14 W/(m K) of tunnelling, which was calculated again with the walls' scattering added to the modes' widths. The values by axis within one grain include tunnelling.", "Tunnelling isn't calculated again for the mean values without four-phonon scattering and with one isotope of each element, but is held at 0.14 W/(m K).", "By the fitted force constants, the lowest optical mode at Γ is 34 cm⁻¹, moving the atoms mostly along a, with 63% of its kinetic energy on Au, 22% on Sn and 12% on S; and the lowest mode of the waves that double the cell, at q = (0, 0, 1/2), is 21 cm⁻¹, moving the atoms mostly along a, with 44% of its kinetic energy on Au, 23% on Sn, 17% on S and 15% on Y. Under 40 cm⁻¹ the fit can be off by tens of cm⁻¹, and can hide a weak instability. A mode can be low because its atoms are heavy, so these shares needn't show which atom is held most loosely.", "A separate calculation of its harmonic spectrum, by frozen waves, found no imaginary mode at its own wavevectors.", "The remaining notes are on the crystal's structure and ground state.", "At its size, the gap in r²SCAN is typically 20 to 40% too narrow, by our tests, and can be under half the real one."]}, "run_times": {"this_property": ["Drawing of randomly displaced supercells: 2 s on 4 vCPUs (Intel Xeon).", "r²SCAN single point, 62 runs: from 10 s (96 atoms, 2 k-points) to 1.8 min (120 atoms, 2×2×2 k-mesh) on 16 vCPUs (Intel Xeon), summing to 32 min.", "r²SCAN DFPT permittivity and Born charges with their ground state (24 atoms, 48 k-points, further k-points of its own for the field's response): 4.6 min on 16 vCPUs (Intel Xeon).", "phono3py and FourPhonon, phonon Boltzmann transport with three-phonon scattering and randomly sampled four-phonon processes, after a fit of force constants to given forces (24 atoms, 225 three-phonon q-points): 6.0 min on 16 vCPUs (Intel Xeon).", "Together these used 11 vCPU-hours."]}}